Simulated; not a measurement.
{"formula": "Li2AgBr2Cl", "space_group": "Cmc2_1", "property": "effective masses", "method": {"name": "r²SCAN+rVV10 without spin–orbit coupling or phonons, as the bare bands' conductivity masses, averaged over each edge's carriers at 300 K", "program": "The DFT code and BoltzTraP2 26.3.1", "known_error": "We have no test on bands as narrow as its holes', whose masses depend strongly on the functional, and whose real carriers often hop as small polarons, while in our tests the electrons' masses of 12 semiconductors were 8% off HSE06's."}, "notes": ["A carrier's mass is the harmonic mean over directions.", "The distance to the next band is the least at one k-point, among the states within 0.1 eV of the edge.", "The remaining notes are on the crystal's structure and ground state.", "r²SCAN+rVV10 puts Cu's and Ag's filled d levels too high, so such a compound's gap is typically 1 to 2 eV too narrow, and can close."], "structure": {"cell": {"a": 12.265, "b": 7.172, "c": 6.703}, "sites": [["Li", "8b", 0.1614, 0.1735, 0], ["Ag", "4a", 0, 0.3322, 0.4819], ["Br", "8b", 0.1752, 0.1543, 0.6274], ["Cl", "4a", 0, 0.321, 0.0939]], "relaxed_in": "r²SCAN+rVV10", "starting_structure": "a calculated one from the Alexandria database"}, "values": {"electron_mass_mₑ": 0.44, "electron_masses_by_direction_mₑ": {"along c": 0.43, "along a": 0.44, "along b": 0.45}, "electron_density_of_states_mass_mₑ": 0.43, "effective_density_of_conduction_states_at_300_K_per_cm3": 7.1e+18, "conduction_bottom_at": "Γ", "distance_to_the_next_conduction_band_eV": 1.89, "hole_mass_mₑ": 5.6, "hole_masses_by_direction_mₑ": {"along c": 4.1, "along b": 5.9, "along a": 8.0}, "hole_density_of_states_mass_mₑ": 6.9, "effective_density_of_valence_states_at_300_K_per_cm3": 4.5e+20, "valence_top_at": "Γ", "distance_to_the_next_valence_band_eV": 0.0}, "ground_state": {"method": "r²SCAN+rVV10", "program": "dft", "energy_above_hull_meV_per_atom": 61, "magnetic_order": "none"}, "run_times": {"this_property": ["r²SCAN+rVV10 single point with band energies, 5 runs (12 atoms, 36 k-points): from 7 s (bands at 40 k-points) to 33 s (bands at 320 k-points) on 16 vCPUs, summing to 1.9 min.", "BoltzTraP2, band interpolation and Boltzmann transport (12 atoms, 7 bands, 276 irreducible k-points): 5 s on 4 vCPUs (AMD EPYC).", "Together these used 30 vCPU-minutes."]}}